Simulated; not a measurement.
{"formula": "PbSe", "space_group": "Fm-3m", "property": "the gap and the moments in HISS, a hybrid with two range separations", "method": {"name": "a middle-range hybrid, starting from the crystal as relaxed in r²SCAN+rVV10", "program": "dft", "run_in": "HISS", "in_general": "HISS has exact exchange only at middle range (Lucero et al., 2012). Spin–orbit coupling and zero-point motion are left out. Allowing for those, in our tests it usually beat HSE06 in main-group semiconductors above 1.5 eV (tetrahedral ones mostly within 0.3), copper and silver halides, and wide-gap ionic crystals, though there it stays too narrow. Narrower gaps were too wide, and transition-metal oxides' by up to 3 eV. The DFT code gives the levels and the moments, and our own scripts find the band edges among them.", "caveats": ["Spin–orbit coupling, which is left out, may narrow or close this gap. In our tests on 186 insulators with lead, pooled over methods from PBE and r²SCAN to hybrids and G₀W₀, it took 0.3 eV off the gap in the median, and up to 1.4.", "The authors of HISS fitted its three parameters partly to the band gaps of a small set of solids, and this crystal may have been among them."]}, "notes": ["The DFT code calculated the crystal as relaxed in r²SCAN+rVV10, with no atom moved, in HISS, which has exact exchange only at middle range, on PBE: at most 36%, where two electrons are 0.8 Å apart, and none where they meet or are far apart."], "structure": {"cell": {"a": 6.14}, "sites": [["Pb", "4a", 0, 0, 0], ["Se", "4b", 0.5, 0.5, 0.5]], "relaxed_in": "r²SCAN+rVV10", "starting_structure": "a measured one from the Crystallography Open Database"}, "values": {"band_gap_by_HISS_in_eV": 0.86, "excess_of_the_least_direct_gap_over_the_band_gap_by_HISS_in_eV": 0}, "notes_on_the_results": {"notes": ["Band gap (HISS): 0.86 eV, direct, at L. Spin–orbit coupling, which is left out, may narrow or close this gap. In our tests on 186 insulators with lead, pooled over methods from PBE and r²SCAN to hybrids and G₀W₀, it took 0.3 eV off the gap in the median, and up to 1.4. r²SCAN+rVV10's own gap is 0.57 eV, and direct."]}, "run_times": {"this_calculation": ["HISS single point (2 atoms, 6×6×6 k-mesh): 6 s on 16 vCPUs (Intel Xeon)."]}}